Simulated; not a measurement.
{"formula": "Ba2In2O5", "space_group": "Ima2", "property": "surface energy and band edges", "of": {"face": "(1 0 0)", "terminations": ["O, with Ba at 0.47 Å beneath it as cut", "InO, with O at 1.89 Å beneath it as cut"]}, "method": {"name": "r²SCAN on a slab", "program": "dft"}, "notes": ["The cut breaks 5.4 Ba–O (2.65 Å) and 5.4 In–O (2.04 Å) bonds per nm², for the two new faces together.", "The slab's two sides differ, so its energy and stress are their means, and any pair of numbers is in the order of the terminations.", "The slab is bare and stoichiometric. A learned potential (PET-OMat) chose its cut.", "The remaining notes are on the crystal's structure and ground state.", "The gap of an oxide of Zn, Cd, In or tetravalent Sn in r²SCAN is often half the real one."], "caution": "Some of these results are doubtful; see the notes after them.", "structure": {"cell": {"a": 16.709, "b": 6.135, "c": 5.983}, "sites": [["Ba", "8c", 0.1089, 0.0152, 0], ["In", "4a", 0, 0, 0.4952], ["In", "4b", 0.25, 0.5632, 0.0263], ["O", "4b", 0.25, 0.6332, 0.3686], ["O", "8c", 0.008, 0.7459, 0.2488], ["O", "8c", 0.1371, 0.0537, 0.4741]], "relaxed_in": "r²SCAN", "starting_structure": "a calculated one from the Materials Project", "slab": {"atoms": 54, "thickness_A": 25.1, "surface_cell": {"a": 5.98, "b": 6.13, "gamma": 90.0}}}, "values": {"mean_surface_energy_J_per_m2": null, "ionisation_energy_eV": null, "electron_affinity_eV": null}, "ground_state": {"method": "r²SCAN", "program": "dft", "energy_above_hull_meV_per_atom": 1, "magnetic_order": "none"}, "notes_on_the_results": {"notes": ["As cut, the slab has an electric field inside, from a polar cut or from charge that passes between its sides, and it wasn't relaxed. Another termination of this face needn't have one. Such a field tilts a slab's levels, and makes its energy depend on its thickness. So its figures are unreliable, and none is given as a value.", "The remaining notes are on the crystal's structure and ground state.", "Learned potentials relaxed some other structures of this formula and put them higher, and DFT didn't calculate them, so one may still be lower."], "on_the_method": {"known_error": "None applies, since it gives no value."}}, "run_times": {"this_property": ["The learned potential PET-OMat, screening and relaxations of candidate slabs, 4 runs (at most 128 atoms): from 70 s (1 face) to 6.7 min (12 faces) on 16 vCPUs (AMD EPYC), summing to 12 min.", "r²SCAN single point, 23 runs: from 18 s (36 atoms, 40 k-points) to 11 min (90 atoms, 42 k-points, cell with vacuum) on 16 vCPUs, summing to 64 min.", "r²SCAN single point, 4 runs (18 atoms): from 12 s (48 k-points) to 33 s (108 k-points) on 4 vCPUs (AMD EPYC), summing to 83 s.", "r²SCAN single point, 2 runs (108 atoms, cell with vacuum): 8.3 min (30 k-points) and 12 min (36 k-points) on 32 vCPUs (AMD EPYC).", "r²SCAN relaxation in a fixed cell, 4 runs (cell with vacuum): from 3.2 min (54 atoms, 4 k-points, 11 steps) to 24 min (90 atoms, 9 k-points, 8 steps) on 16 vCPUs (AMD EPYC), summing to 43 min.", "r²SCAN single point with band energies, 2 runs (cell with vacuum): 8.6 min (108 atoms, 6 k-points, bands at 14 k-points) and 12 min (90 atoms, 12 k-points, bands at 17 k-points) on 16 vCPUs (AMD EPYC).", "r²SCAN single point with band energies, 2 runs (18 atoms, bands at 1 k-point): 10 s (32 k-points) and 13 s (64 k-points) on 4 vCPUs (AMD EPYC).", "HSE06 single point, 2 runs: 3.2 min (18 atoms, 64 k-points) and 31 min (54 atoms, 4 k-points, cell with vacuum) on 16 vCPUs.", "HSE06 single point (72 atoms, 4 k-points, cell with vacuum): 26 min on 32 vCPUs (AMD EPYC).", "Together these used 71 vCPU-hours.", "These runs were for 6 cuts of its faces together."]}}